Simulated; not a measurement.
{"formula": "Cu2FeSiS4", "space_group": "Pmn2_1", "property": "infrared spectrum", "method": {"name": "r²SCAN, from the harmonic vibrations at Γ and the Born charges, with those charges from Berry phases, and with the electronic permittivity in HSE06", "program": "dft", "known_error": "In our tests of r²SCAN on 200 measured infrared and Raman lines of 41 crystals, half of the frequencies were within 1.6% and nine in ten within 7%, soft ones worst, but no intensity was compared with a measurement; none of those tests was on a magnet."}, "notes": ["By symmetry, the optical modes are 10A2, seen in Raman spectra alone; and 13A1 + 9B1 + 13B2, seen in both Raman and infrared spectra.", "Only a few kinds of bond are examined in naming a mode's motion, so it may also stretch others.", "The magnetic order has less symmetry than the atoms, and the modes are averaged over its domains, so any splitting that it causes is left out.", "The lines are at their harmonic, transverse frequencies. Stability away from Γ wasn't calculated. Intensities are areas, averaged over directions and for a mole of the formula as it's written. A relative one has the largest as 100, and is null where symmetry forbids the line. Brackets give the direction of the field that is absorbed. Only the main shares of the kinetic energy are given.", "The remaining notes are on the crystal's structure and ground state.", "r²SCAN can choose the wrong magnetic order, or give one to a crystal that really has none."], "caution": "Some of these results are doubtful; see the notes after them.", "structure": {"cell": {"a": 7.388, "b": 6.343, "c": 6.108}, "sites": [["Cu", "4b", 0.2483, 0.1738, 0], ["Fe", "2a", 0, 0.3441, 0.488], ["Si", "2a", 0, 0.6705, 0.9897], ["S", "2a", 0, 0.3521, 0.8716], ["S", "2a", 0, 0.6788, 0.3421], ["S", "4b", 0.2371, 0.8321, 0.8726]], "relaxed_in": "r²SCAN", "starting_structure": "a calculated one from the Materials Project"}, "values": {"infrared_active_lines": 35, "strongest_line_cm-1": 486, "its_intensity_km_per_mol": 551, "total_intensity_km_per_mol": 2063, "highest_polar_longitudinal_frequency_cm-1": 530, "lines": [{"frequency_cm-1": 66, "symmetry": "A2", "relative_intensity": null, "raman_active": true, "kinetic_energy": "Cu 77%, S 22%"}, {"frequency_cm-1": 74, "symmetry": "A1 (∥ c)", "relative_intensity": 0, "raman_active": true, "kinetic_energy": "Cu 58%, S 23%, Fe 16%"}, {"frequency_cm-1": 78, "symmetry": "A2", "relative_intensity": null, "raman_active": true, "kinetic_energy": "Fe 47%, S 33%"}, {"frequency_cm-1": 86, "symmetry": "A2", "relative_intensity": null, "raman_active": true, "kinetic_energy": "Cu 86%"}, {"frequency_cm-1": 87, "symmetry": "B1 (∥ a)", "relative_intensity": 0, "raman_active": true, "kinetic_energy": "Cu 65%, Fe 18%, S 16%"}, {"frequency_cm-1": 89, "symmetry": "B2 (∥ b)", "relative_intensity": 0, "raman_active": true, "kinetic_energy": "Cu 47%, Fe 33%, S 20%"}, {"frequency_cm-1": 95, "symmetry": "B1 (∥ a)", "relative_intensity": 0, "raman_active": true, "kinetic_energy": "Cu 65%, S 17%, Fe 17%"}, {"frequency_cm-1": 96, "symmetry": "A1 (∥ c)", "relative_intensity": 0, "raman_active": true, "kinetic_energy": "Cu 44%, Fe 33%, S 21%"}, {"frequency_cm-1": 104, "symmetry": "B2 (∥ b)", "relative_intensity": 0, "raman_active": true, "kinetic_energy": "Cu 61%, S 21%"}, {"frequency_cm-1": 110, "symmetry": "A2", "relative_intensity": null, "raman_active": true, "kinetic_energy": "Cu 79%"}, {"frequency_cm-1": 118, "symmetry": "B1 (∥ a)", "relative_intensity": 0, "raman_active": true, "kinetic_energy": "Cu 85%"}, {"frequency_cm-1": 122, "symmetry": "A1 (∥ c)", "relative_intensity": 0, "raman_active": true, "kinetic_energy": "Cu 51%, Fe 31%"}, {"frequency_cm-1": 124, "symmetry": "B2 (∥ b)", "relative_intensity": 0, "raman_active": true, "kinetic_energy": "Fe 48%, Cu 30%, S 19%"}, {"frequency_cm-1": 132, "symmetry": "A1 (∥ c)", "relative_intensity": 0, "raman_active": true, "kinetic_energy": "Cu 41%, Fe 35%, S 15%"}, {"frequency_cm-1": 145, "symmetry": "B2 (∥ b)", "relative_intensity": 0, "raman_active": true, "kinetic_energy": "Cu 70%, Fe 23%"}, {"frequency_cm-1": 190, "symmetry": "B2 (∥ b)", "relative_intensity": 6, "raman_active": true, "kinetic_energy": "S 37%, Cu 26%, Si 23%"}, {"frequency_cm-1": 196, "symmetry": "A1 (∥ c)", "relative_intensity": 0, "raman_active": true, "kinetic_energy": "S 44%, Cu 30%, Si 23%", "motion": "stretches Cu–S"}, {"frequency_cm-1": 209, "symmetry": "A1 (∥ c)", "relative_intensity": 6, "raman_active": true, "kinetic_energy": "S 37%, Cu 25%, Si 20%", "motion": "stretches Cu–S"}, {"frequency_cm-1": 209, "symmetry": "B1 (∥ a)", "relative_intensity": 8, "raman_active": true, "kinetic_energy": "S 41%, Fe 24%, Cu 21%", "motion": "stretches Cu–S"}, {"frequency_cm-1": 214, "symmetry": "A2", "relative_intensity": null, "raman_active": true, "kinetic_energy": "S 53%, Si 25%, Fe 20%"}, {"frequency_cm-1": 225, "symmetry": "B2 (∥ b)", "relative_intensity": 0, "raman_active": true, "kinetic_energy": "S 46%, Si 24%, Cu 18%", "motion": "stretches Cu–S"}, {"frequency_cm-1": 249, "symmetry": "A2", "relative_intensity": null, "raman_active": true, "kinetic_energy": "S 78%, Cu 21%", "motion": "stretches Cu–S"}, {"frequency_cm-1": 274, "symmetry": "B2 (∥ b)", "relative_intensity": 0, "raman_active": true, "kinetic_energy": "S 90%", "motion": "stretches Cu–S"}, {"frequency_cm-1": 275, "symmetry": "B1 (∥ a)", "relative_intensity": 3, "raman_active": true, "kinetic_energy": "S 77%", "motion": "stretches Cu–S"}, {"frequency_cm-1": 276, "symmetry": "A1 (∥ c)", "relative_intensity": 2, "raman_active": true, "kinetic_energy": "S 88%", "motion": "stretches Cu–S"}, {"frequency_cm-1": 280, "symmetry": "B1 (∥ a)", "relative_intensity": 0, "raman_active": true, "kinetic_energy": "S 97%", "motion": "stretches Cu–S"}, {"frequency_cm-1": 282, "symmetry": "A2", "relative_intensity": null, "raman_active": true, "kinetic_energy": "S 80%", "motion": "stretches Cu–S"}, {"frequency_cm-1": 294, "symmetry": "B1 (∥ a)", "relative_intensity": 20, "raman_active": true, "kinetic_energy": "S 80%, Fe 16%"}, {"frequency_cm-1": 294, "symmetry": "A2", "relative_intensity": null, "raman_active": true, "kinetic_energy": "S 82%", "motion": "stretches Cu–S"}, {"frequency_cm-1": 299, "symmetry": "A1 (∥ c)", "relative_intensity": 17, "raman_active": true, "kinetic_energy": "S 87%", "motion": "stretches Cu–S"}, {"frequency_cm-1": 310, "symmetry": "B2 (∥ b)", "relative_intensity": 1, "raman_active": true, "kinetic_energy": "S 92%", "motion": "stretches Cu–S"}, {"frequency_cm-1": 313, "symmetry": "B1 (∥ a)", "relative_intensity": 3, "raman_active": true, "kinetic_energy": "S 87%", "motion": "stretches Cu–S"}, {"frequency_cm-1": 315, "symmetry": "A2", "relative_intensity": null, "raman_active": true, "kinetic_energy": "S 89%", "motion": "stretches Cu–S"}, {"frequency_cm-1": 319, "symmetry": "B2 (∥ b)", "relative_intensity": 2, "raman_active": true, "kinetic_energy": "S 81%, Fe 18%"}, {"frequency_cm-1": 320, "symmetry": "A1 (∥ c)", "relative_intensity": 7, "raman_active": true, "kinetic_energy": "S 74%, Fe 22%"}, {"frequency_cm-1": 329, "symmetry": "B2 (∥ b)", "relative_intensity": 18, "raman_active": true, "kinetic_energy": "S 75%, Fe 22%"}, {"frequency_cm-1": 331, "symmetry": "A1 (∥ c)", "relative_intensity": 4, "raman_active": true, "kinetic_energy": "S 80%, Fe 16%"}, {"frequency_cm-1": 375, "symmetry": "A1 (∥ c)", "relative_intensity": 0, "raman_active": true, "kinetic_energy": "S 100%"}, {"frequency_cm-1": 376, "symmetry": "B2 (∥ b)", "relative_intensity": 0, "raman_active": true, "kinetic_energy": "S 98%"}, {"frequency_cm-1": 486, "symmetry": "B1 (∥ a)", "relative_intensity": 100, "raman_active": true, "kinetic_energy": "Si 60%, S 40%", "motion": "stretches Si–S"}, {"frequency_cm-1": 487, "symmetry": "A1 (∥ c)", "relative_intensity": 78, "raman_active": true, "kinetic_energy": "Si 59%, S 41%", "motion": "stretches Si–S"}, {"frequency_cm-1": 493, "symmetry": "A2", "relative_intensity": null, "raman_active": true, "kinetic_energy": "Si 61%, S 39%", "motion": "stretches Si–S"}, {"frequency_cm-1": 495, "symmetry": "A1 (∥ c)", "relative_intensity": 15, "raman_active": true, "kinetic_energy": "Si 60%, S 40%", "motion": "stretches Si–S"}, {"frequency_cm-1": 498, "symmetry": "B2 (∥ b)", "relative_intensity": 0, "raman_active": true, "kinetic_energy": "Si 62%, S 38%", "motion": "stretches Si–S"}, {"frequency_cm-1": 506, "symmetry": "B2 (∥ b)", "relative_intensity": 81, "raman_active": true, "kinetic_energy": "Si 61%, S 39%", "motion": "stretches Si–S"}]}, "ground_state": {"method": "r²SCAN", "program": "dft", "energy_above_hull_meV_per_atom": 0, "magnetic_order": "antiferromagnetic"}, "notes_on_the_results": {"notes": ["The field's k-mesh was a little too coarse. So HSE06's response is corrected by half of the change that PBEsol+U shows from that mesh to a converged one, since HSE06's electronic permittivity changed by about that share in our tests. Uncorrected, the mean electronic permittivity is 6.34. In our tests HSE06's electronic permittivity was 5% below the measured one in MnO, and 7 to 25% below PBEsol+U's in four oxides.", "The second strongest line, at 506 cm⁻¹, is 81% as strong as the strongest, so a small error could make them change places.", "The Born charges, as means over directions and each element's atoms, are 0.58 for Cu, 1.94 for Fe, 2.88 for Si and −1.50 for S. A line's dipole needn't follow from the mean Born charges, since their principal values run from −2.39 to −0.75 for S.", "The remaining notes are on the crystal's structure and ground state.", "Without a U, the gap in r²SCAN of a compound with moments on an open d shell can be several times too narrow."]}, "run_times": {"this_property": ["r²SCAN finite-difference Γ-point phonons with their ground state (32 atoms, 4×4×4 k-mesh, spin-polarised): 2.9 h on 16 vCPUs (AMD EPYC).", "r²SCAN single point with Berry-phase polarisation, 49 runs (32 atoms, 5×5×5 k-mesh, spin-polarised): 5.5 to 16 min each on 16 vCPUs (AMD EPYC), summing to 11 h.", "HSE06 single point (32 atoms, 16 k-points, spin-polarised): 2.1 min on 16 vCPUs (AMD EPYC).", "HSE06 DFPT permittivity and Born charges with their ground state (32 atoms, 16 k-points, spin-polarised): 3.4 h on 32 vCPUs (AMD EPYC).", "PBEsol+U single point, 2 runs (32 atoms, 16 k-points, spin-polarised): 37 to 47 s each on 4 vCPUs (AMD EPYC).", "PBEsol+U single point (32 atoms, 75 k-points, spin-polarised): 27 s on 16 vCPUs (AMD EPYC).", "PBEsol+U search for the lowest filling of the orbitals (32 atoms, 9 k-points, spin-polarised, light settings): 2.0 min on 4 vCPUs (AMD EPYC).", "PBEsol+U single point with band energies, 3 runs (32 atoms, 75 k-points, spin-polarised): from 45 s (bands at 10 k-points) to 2.0 min (bands at 73 k-points) on 16 vCPUs (AMD EPYC), summing to 4.0 min.", "PBEsol+U DFPT permittivity and Born charges with their ground state (32 atoms, 16 k-points, spin-polarised): 18 min on 16 vCPUs (AMD EPYC).", "PBEsol+U DFPT permittivity and Born charges with their ground state (32 atoms, 4×4×4 k-mesh, 6×6×6 k-mesh for the field's response in a reduced basis, spin-polarised): 22 min on 32 vCPUs (Intel Xeon).", "Together these used 343 vCPU-hours."]}}